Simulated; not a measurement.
{"formula": "MgHgSe2", "space_group": "P3m1", "property": "point defect", "of": {"defect": "N on Se's site", "site": ["Se", "1b", "1/3", "2/3", 0.106]}, "method": {"name": "HSE06 supercell at one k-point, with the atoms held where r²SCAN+rVV10 left them after a search in PBEsol, and corrected for its size", "program": "VASP 6.6.1, with our DFT code for the band gap and the permittivities, and pydefect 0.10.1 for the correction"}, "notes": ["Charges from +3 to −1 were calculated, in a supercell of 48 atoms whose images lie 11.0 Å apart. There, at one mean-value k-point, away from Γ, VASP relaxed 19 defect structures with PBEsol, and then, with r²SCAN+rVV10, the best at each charge that the defect held. A relaxation stops, often at its first step in the second functional, once it is predicted to gain under 4 meV more in the first or 8 meV in the second, and that gain is counted. One that runs out of steps may have up to 50 meV left. The size correction (after Kumagai and Oba) uses a static permittivity of 10.8 to 13.1 by axis. Of two sites it is on the one that is lowest at a charge of −1, by 0.46 eV in PBEsol. Its other charges were started only there, and on another site its levels may differ.", "Only the nearest neighbours are listed, so longer bonds may be left out.", "The remaining notes are on the crystal's structure and ground state.", "Without spin–orbit coupling, a narrow gap in r²SCAN+rVV10 of a compound of Sb, Te, Hg or Tl can be too wide as well as too narrow."], "caution": "Some of these results are doubtful; see the notes after them.", "values": {"host_band_gap_eV": 1.15, "stable_charges": [3, -1], "transition_levels": [{"charges": "+3/-1", "above_valence_band_eV": 0.34, "below_conduction_band_eV": 0.81}]}, "structure": {"cell": {"a": 4.279, "c": 6.94}, "sites": [["Mg", "1a", 0, 0, 0], ["Hg", "1b", "1/3", "2/3", 0.4892], ["Se", "1a", 0, 0, 0.6283], ["Se", "1b", "1/3", "2/3", 0.106]], "relaxed_in": "r²SCAN+rVV10", "starting_structure": "a calculated one from the Open Quantum Materials Database"}, "ground_state": {"method": "r²SCAN+rVV10", "program": "our DFT code", "energy_above_hull_meV_per_atom": 38, "magnetic_order": "none"}, "notes_on_the_results": {"notes": ["VASP then ran HSE06 on five of the defect's structures and on the perfect cell, with the atoms held. Those are the states that were stable in r²SCAN or might become so, and the hybrid hasn't tested any other charge. The valence-band top is the perfect cell's highest level, moved by r²SCAN's step from its k-point to the true top, and the gap of 1.1 eV is HSE06's by our DFT code. These values leave out spin–orbit coupling, which narrows the ground state's gap by 0.09 eV.", "As the Fermi level rises through the gap, the defect's charge goes from +3 to −1. (+3/−1) lies 0.34 eV above the valence-band top and 0.81 eV below the conduction-band bottom. It takes more than one electron at once (negative U), and there the charge +2 lies 0.25 eV higher, +1 lies 0.34 eV higher and 0 lies 0.28 eV higher by a hydrogen-like estimate.", "Counting from the valence-band top, the study from r²SCAN+rVV10's energies, in the same gap, has (+3/−1) at 0.19 eV.", "At a charge of −1, it has 3 Mg at 2.04 Å and 1 Hg at 2.17 Å, where Se had 3 Mg at 2.58 Å and 1 Hg at 2.66 Å. At a charge of +3, it has 1 Se at 1.88 Å and 3 Mg at 2.13 Å, where Se had 3 Mg at 2.58 Å and 1 Hg at 2.66 Å (of which 1 Hg is now 4.21 Å away), and lies 0.7 Å off the site, and one Se atom has moved 2.1 Å towards the defect's site, and two Se have formed a bond of 2.46 Å.", "At a charge of −1 at least one starting structure didn't settle, or rearranged the whole cell, and is left out.", "Another form of this crystal is 3 meV per atom lower, so this one may be unstable to a distortion that this supercell can't hold."], "on_the_method": {"known_error": "Only two deep acceptors' levels were checked, which were 0.06 and 0.13 eV deeper than measured."}}, "run_times": {"this_property": ["Our DFT code, r²SCAN single point, 2 runs (4 atoms): 5 s (108 k-points) and 10 s (450 k-points) on 4 vCPUs (AMD EPYC).", "Our DFT code, r²SCAN single point with band energies, 2 runs (4 atoms, 243 k-points): 5 s (bands at 4 k-points) and 13 s (bands at 173 k-points) on 4 vCPUs (AMD EPYC).", "Our DFT code, HSE06 single point (4 atoms, 196 k-points): 22 s on 16 vCPUs (AMD EPYC).", "Our DFT code, r²SCAN single point with band energies (4 atoms, 240 k-points, bands at 4 k-points): 7 s on 4 vCPUs (AMD EPYC).", "Our DFT code, r²SCAN DFPT Γ-point phonons, permittivity and Born charges with their ground state (4 atoms, 450 k-points, further k-points of its own for the field's response): 26 s on 16 vCPUs (AMD EPYC).", "pydefect, finite-size charge corrections, 24 runs: 2 to 3 s each on 4 vCPUs, summing to 51 s.", "Its runs, timed or not, include those on the perfect crystal, and the semilocal search for the defect's structures."]}}